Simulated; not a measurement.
{"formula": "Na2HfBr6", "space_group": "P-31m", "property": "relaxed structure and formation energy", "method": {"name": "r²SCAN+rVV10", "program": "dft", "known_error": "On layered crystals in our tests, it missed measured formation enthalpies by 0.08 eV per atom and volumes by 1.9% on average. Its competing phases and elements may have used any of our builds. Put on one zero, their energies agreed within 0.13 meV per atom in nine of ten, but about one magnetic run in fifty ended in another state."}, "notes": ["A learned potential took the relaxation's first steps, and DFT finished it. No distortion of lower symmetry was looked for, except any that an order of spins or orbitals brings, so the crystal may be unstable against one.", "The values with spin–orbit coupling rest on a further run, with no atom moved. All the others leave it out.", "The hull is built from a list of measured and predicted phases of these elements, in the same method. Most of those were relaxed by a learned potential and then loosely by DFT, which in a few left the potential's cell as it was.", "In our tests the cohesive energies of 22 transition metals missed by 0.4 eV per atom on average, and a compound carries its elements' errors in proportion.", "The formation energy is relative to bcc Na, hcp Hf and solid Br₂.", "The gap of a halide in r²SCAN+rVV10 is typically 25 to 35% too narrow, by our tests.", "With spin–orbit coupling a gap in r²SCAN+rVV10 is usually too narrow, so it needn't be nearer the real one than the gap without."], "caution": "Some of these results are doubtful; see the notes after them.", "structure": {"cell": {"a": 7.066, "c": 6.297}, "sites": [["Na", "2c", "1/3", "2/3", 0], ["Hf", "1a", 0, 0, 0], ["Br", "6k", 0.3009, 0, 0.2435]], "relaxed_in": "r²SCAN+rVV10", "before_relaxation": {"source": "a guess, made by putting other elements into another crystal's structure, and relaxing or resizing it with learned potentials", "space_group": "P-31m", "cell": {"a": 7.126, "c": 6.791}, "sites": [["Na", "2c", "1/3", "2/3", 0], ["Hf", "1a", 0, 0, 0], ["Br", "6k", 0.2988, 0, 0.2255]]}}, "values": {"formation_energy_eV_per_atom": -1.687, "energy_above_hull_meV_per_atom": 0, "cohesive_energy_eV_per_atom": 3.67, "band_gap_eV": 3.64, "gap_is_direct": false, "least_direct_gap_eV": 3.68, "density_g_per_cm3": 4.29, "volume_Å3_per_atom": 30.25, "magnetic_order": "none", "formation_energy_with_spin_orbit_eV_per_atom": -1.683, "band_gap_with_spin_orbit_eV": 3.47, "least_direct_gap_with_spin_orbit_eV": 3.52, "dimensions_of_bonding": 2, "is_polar": false, "nearest_neighbours_Å": {"Hf–Br": 2.62, "Na–Br": 2.91}, "neighbours": {"Na": "6 Br at 2.91 Å [NaBr₆ octahedron, angles 80 to 95°]", "Hf": "6 Br at 2.62 Å [HfBr₆ octahedron]", "Br": "1 Hf at 2.62 Å and 2 Na at 2.91 Å"}, "lowest_mixture_of_other_formulas": [{"formula": "HfBr4", "space_group": "P2/c", "share_of_atoms": 0.556, "formation_energy_eV_per_atom": -1.57, "structure_is_by_analogy": true}, {"formula": "NaBr", "space_group": "Fm-3m", "share_of_atoms": 0.444, "formation_energy_eV_per_atom": -1.8, "structure_is_from": "the Materials Project"}], "energy_above_that_mixture_meV_per_atom": -15}, "notes_on_the_results": {"notes": ["Through its 6 Br, Na shares edges with 3 Na and 3 Hf. Through its 6 Br, Hf shares edges with 6 Na.", "The strongest bonds, judged by their lengths, form layers, and the shortest contact between those is Br–Br at 3.87 Å.", "Learned potentials relaxed some other structures of this formula and put them higher, and DFT didn't calculate them, so one may still be lower.", "No moments survive from a start with parallel spins.", "The band gap is indirect, from Γ to a point near k = (0.47, 0.07, 0.38). The least direct gap lies at Γ. Here k is in the reciprocal axes of the conventional cell."]}, "run_times": {"relaxation_and_ground_state": ["The learned potential PET-MAD, first guess at the structure, which DFT may not use (9 atoms): 11 s on 4 vCPUs (AMD EPYC).", "r²SCAN+rVV10 single point, 2 runs (9 atoms): 7 s (36 k-points) and 11 s (4×4×4 k-mesh, spin-polarised) on 4 vCPUs (AMD EPYC).", "r²SCAN+rVV10 relaxation (9 atoms, 4×4×4 k-mesh, 7 steps): 14 s on 4 vCPUs (AMD EPYC).", "r²SCAN+rVV10 relaxation (9 atoms, 150 k-points, 2 steps): 6 s on 16 vCPUs (AMD EPYC).", "r²SCAN+rVV10 single point with band energies, 3 runs (9 atoms, 4×4×4 k-mesh): from 8 s (bands at 21 k-points) to 12 s (bands at 49 k-points) on 4 vCPUs (AMD EPYC), summing to 30 s.", "r²SCAN+rVV10+SOC single point with band energies, 2 runs (9 atoms, 36 k-points): 8 s (with a search for the band edges over many further k-points) and 9 s (bands at 10 k-points) on 16 vCPUs (AMD EPYC).", "Together these used 11 vCPU-minutes."]}}